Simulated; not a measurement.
{"formula": "Y2ScMgC", "space_group": "P4/mmm", "property": "magnetic ground state among collinear orders", "method": {"name": "r²SCAN", "program": "dft", "known_error": "On metals with no moment on V to Ni or in an f shell in our tests, it told rightly whether a magnet has a net moment or is an antiferromagnet in 4 of 7, gave moments to 7 of 18 that have no magnetic order, and made weak magnets' moments several times too large. Its competing phases and elements may have used any of our builds. Put on one zero, their energies agreed within 0.13 meV per atom in nine of ten, but about one magnetic run in fifty ended in another state."}, "notes": ["The moments are spins alone, and a site's is that within a sphere whose radius is about 0.4 of its atom's shortest bond."], "caution": "Some of these results are doubtful; see the notes after them.", "values": {"magnetic_order": "ferromagnetic", "kind_of_order_is_decided_in_this_method": false, "net_moment_μB_per_formula_unit": 0.37, "magnetisation_T": 0.037, "site_moments_μB": {"Sc": 0.04, "Mg": 0.06}, "spin_polarisation_at_fermi_level_percent": -47, "list_of_orders": [{"order": "parallel spins", "energy_meV_per_magnetic_atom": 0}, {"order": "no moments", "energy_meV_per_magnetic_atom": 1.5}]}, "structure": {"cell": {"a": 5.04, "c": 4.538}, "sites": [["Y", "2e", 0, 0.5, 0.5], ["Sc", "1a", 0, 0, 0], ["Mg", "1c", 0.5, 0.5, 0], ["C", "1b", 0, 0, 0.5]], "relaxed_in": "r²SCAN", "starting_structure": "a calculated one from the Alexandria database"}, "ground_state": {"method": "r²SCAN", "program": "dft", "energy_above_hull_meV_per_atom": 17}, "notes_on_the_results": {"notes": ["By their coarse meshes of k-points, the list's energies can be several meV off.", "The polarisation is averaged over about 0.1 eV, and is negative since it favours the minority spin.", "The magnetic order is undecided, since the lowest states are too close to rank with confidence. One of them has no moments, and the values are for another. DFT often gives a metal weak moments that the real one lacks, so this one's may not be real.", "No state is clearly lower than this one, of those found from seven collinear starts. The list's distances and energies, per Y or Sc atom, are from rougher runs with fewer k-points, on the structure relaxed from parallel spins. With the two compared states relaxed and with the full k-points, the best other state lies 1.7 meV per Y or Sc atom higher. Most of the moment lies outside the spheres of the atoms that count as magnetic, so these energies aren't couplings between those atoms' spins. One rougher run, whose opposed spins are slight within the atomic spheres, ended 0.4 meV per Y or Sc atom above parallel spins, and isn't counted among the other states."]}}